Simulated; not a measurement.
{"formula": "Au2PdSn", "space_group": "P4/mmm", "property": "electric field gradients and quadrupole couplings", "method": {"name": "r²SCAN", "program": "our DFT code", "known_error": "These runs use's own PAW data, which differ from the ground state's."}, "notes": ["The gradients are for atoms at rest. Vzz is the tensor's principal value of largest size. A coupling is the size of eQVzz/h, for the isotope's tabulated quadrupole moment Q (Stone, IAEA, INDC(NDS)-0833, 2021).", "Spin–orbit coupling is left out, which can move the gradients at and beside Au and Sn. In our tests it moved some heavy elements' by next to nothing, and Bi's in Bi₂Se₃ by over half."], "caution": "Some of these results are doubtful; see the notes after them.", "structure": {"cell": {"a": 4.078, "c": 4.289}, "sites": [["Au", "2e", 0, 0.5, 0.5], ["Pd", "1a", 0, 0, 0], ["Sn", "1c", 0.5, 0.5, 0]], "relaxed_in": "r²SCAN", "starting_structure": "a calculated one from the Alexandria database"}, "values": {"sites": {"Au": {"Vzz_1e21_V_per_m2": -12.2, "asymmetry": 0.01, "Vzz_axis": "at right angles to c", "isotope": "197Au", "quadrupole_coupling_size_MHz": 161, "highest_NQR_line_MHz": 80.7}, "Pd": {"Vzz_1e21_V_per_m2": -6.83, "asymmetry": 0.0, "isotope": "105Pd", "quadrupole_coupling_size_MHz": 109, "highest_NQR_line_MHz": 32.7}, "Sn": {"Vzz_1e21_V_per_m2": 4.44, "asymmetry": 0.0}}}, "ground_state": {"method": "r²SCAN", "program": "our DFT code", "energy_above_hull_meV_per_atom": 101, "magnetic_order": "none"}, "notes_on_the_results": {"notes": ["Among the atoms of Au, Vzz lies along 2 different directions.", "By Löwdin's projections in our DFT code, Au's d orbitals hold 9.71 electrons, and dxy + dx²−y² − (dxz + dyz)/2 − dz² is −0.04, with z along the axis of Vzz. These counts move charge from anions to cations, so they compare only between sites with like neighbours, and to about 0.03 electron. A positive imbalance makes Vzz more positive, but uneven p orbitals, which aren't counted, often outweigh it.", "The gradient at Pd is what is left of large parts that cancel. In our repeats of gradients over 0.3 × 10²¹ V/m² that passed our other checks, our DFT code's and VASP's sizes differed by over a quarter at 3 of 36 sites of Pd.", "The gradient at Au is less sure than the known error says. Those of linear gold(I) were 11 to 38% too small, and those of square-planar gold(III) up to 1.9 mm/s off, most of all where the measured one is near zero.", "At Pd and Sn, a coarser mesh of k-points may change the gradient by up to a quarter, or by 0.04 × 10²¹ V/m² where it is small."]}, "run_times": {"this_property": ["Our DFT code, r²SCAN single point with electric field gradients (4 atoms, 14,112 k-points): 2.4 min on 4 vCPUs (Intel Xeon).", "Our DFT code, r²SCAN single point with electric field gradients on a coarser k-mesh as a check (4 atoms, 5,200 k-points): 77 s on 4 vCPUs (Intel Xeon).", "Our DFT code, r²SCAN single point (4 atoms, 2,816 k-points): 29 s on 4 vCPUs (Intel Xeon).", "Together these used 17 vCPU-minutes."]}}